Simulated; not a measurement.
{"formula": "LaFe4Sb12", "space_group": "Im-3", "property": "sound speeds, the Debye temperature, and rough estimates of the thermal conductivity", "method": {"name": "Christoffel's equation for sound, starting from the crystal as relaxed in revTPSS", "program": "VASP 6.6.1", "in_general": "The elastic constants, from strained cells in the ground state's own method, give the speeds and the Debye temperature. Cahill's model gives the conductivity of a glass, and Slack's formula a rough one for the crystal, with no scattering calculated and the anharmonicity guessed from Poisson's ratio. In our test on 51 measured crystals, with r²SCAN's elastic constants, Slack's was typically off by a factor of 2.6, either way. The ground state's own program gives the stresses. Our own scripts fit the elastic constants to them, and apply the published formulas."}, "structure": {"cell": {"a": 9.129}, "sites": [["La", "2a", 0, 0, 0], ["Fe", "8c", 0.25, 0.25, 0.25], ["Sb", "24g", 0, 0.1641, 0.3346]], "relaxed_in": "revTPSS", "starting_structure": "a calculated one from the Materials Project"}, "values": {"longitudinal_sound_speed_of_a_polycrystal_in_km/s": null, "shear_sound_speed_of_a_polycrystal_in_km/s": null, "Debye_mean_of_the_sound_speeds_in_km/s": null, "highest_sound_speed_in_any_direction_in_km/s": null, "lowest_sound_speed_in_any_direction_in_km/s": null, "acoustic_impedance_of_a_polycrystal_in_MRayl": null, "Debye_temperature_from_the_elastic_constants_in_K": null, "least_lattice_thermal_conductivity_at_300_K_by_Cahill's_model_in_W/(m_K)": null, "lattice_thermal_conductivity_at_300_K_by_Slack's_formula_in_W/(m_K)": null}, "notes_on_the_results": {"notes": ["Sound, from the elastic constants by VASP's revTPSS: not settled, since a strained cell's calculation failed."]}, "run_times": {"this_calculation": ["VASP, revTPSS single point (17 atoms, 4×4×4 k-mesh, spin-polarised, light settings): 19 min on 16 vCPUs (AMD EPYC).", "VASP, revTPSS single point, unfinished (34 atoms, 54 k-points, spin-polarised): 10 h on 16 vCPUs (AMD EPYC).", "The learned potential PET-OMat, finite-difference Hessian to precondition DFT's relaxation (17 atoms): 9 s on 4 vCPUs (Intel Xeon).", "VASP, revTPSS relaxation in a fixed cell for the elastic constants, unfinished (17 atoms, 8×8×8 k-mesh, spin-polarised): 10 h on 32 vCPUs (Intel Xeon).", "Together these used 485 vCPU-hours."]}}